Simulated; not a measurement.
{"formula": "HfFe4B4", "space_group": "P4_2/nmc", "property": "magnetic ground state among collinear orders", "method": {"name": "r²SCAN", "program": "dft", "known_error": "On metals of V to Ni other than oxides and halides in our tests, it told rightly whether a magnet has a net moment or is an antiferromagnet in 82 of 96, made strong magnets' net moments 14% too large on average, and gave moments to 13 of 22 that have no magnetic order. Its competing phases and elements may have used any of our builds. Put on one zero, their energies agreed within 0.13 meV per atom in nine of ten, but about one magnetic run in fifty ended in another state."}, "notes": ["The moments are spins alone, and a site's is that within a sphere whose radius is about 0.4 of its atom's shortest bond.", "The values with spin–orbit coupling rest on a further run, with no atom moved and the spins started along c. All the others leave it out.", "r²SCAN puts the magnetic metals Cr, Fe and Co too low in energy beside many of their compounds, so one that has been made can seem unstable, most of all where that element is among its competing phases.", "Plain r²SCAN's moments in the antiferromagnetic metals that we tested were about right where the measured ones are large, but 1 to 2 μB too high where those are about 2 μB or less. Plain r²SCAN also gives moments, small or large, to many metals that have no magnetic order."], "caution": "Some of these results are doubtful; see the notes after them.", "structure": {"origin_choice": 2, "cell": {"a": 4.948, "c": 6.785}, "sites": [["Hf", "2a", 0.75, 0.25, 0.75], ["Fe", "8g", 0.25, 0.5062, 0.6142], ["B", "8g", 0.25, 0.0738, 0.9075]], "relaxed_in": "r²SCAN", "starting_structure": "a guess, made by putting other elements into a known structure and scaling its cell"}, "values": {"magnetic_order": "antiferromagnetic", "kind_of_order_is_decided_in_this_method": true, "net_moment_μB_per_formula_unit": 0.0, "site_moments_μB": {"Fe": [0.83, -0.83]}, "with_spin_orbit": {"sizes_of_spin_moments_μB": {"Fe": 0.83}}, "without_it_on_the_same_k_points": {"sizes_of_spin_moments_μB": {"Fe": 0.83}}, "list_of_orders": [{"order": "spins opposed in all of the Fe–Fe pairs at 2.40 Å, half at 2.50 Å, all at 2.53 Å, none at 2.91 Å and all at 5.76 Å (0.7 μB on Fe)", "energy_meV_per_magnetic_atom": -6.4}, {"order": "the ground state's order (spins opposed in all of the Fe–Fe pairs at 2.40 Å, half at 2.50 Å, all at 2.53 Å, none at 2.91 Å and none at 5.76 Å)", "energy_meV_per_magnetic_atom": -6.1}, {"order": "spins opposed in all of the Fe–Fe pairs at 2.40 Å, half at 2.50 Å, all at 2.53 Å, half at 2.91 Å and half at 5.76 Å (0.4 to 0.7 μB on Fe)", "energy_meV_per_magnetic_atom": -4.3}, {"order": "spins opposed in all of the Fe–Fe pairs at 2.40 Å, all at 2.53 Å, none at 2.91 Å and none at 5.76 Å (0.7 μB on only half of the Fe)", "energy_meV_per_magnetic_atom": -4.1}, {"order": "no moments", "energy_meV_per_magnetic_atom": 0}]}, "ground_state": {"method": "r²SCAN", "program": "dft", "energy_above_hull_meV_per_atom": 230}, "notes_on_the_results": {"notes": ["By their coarse meshes of k-points, the list's energies can be several meV off.", "Spins are opposed in all of the Fe–Fe pairs at 2.41 Å and in half at 2.51 Å. The spins form alternating (112) layers, 1.2 Å apart. DFT often gives a metal weak moments that the real one lacks, so this one's may not be real.", "This is the lowest state found from 37 collinear starts. The list's distances and energies, per Fe, are from rougher runs with fewer k-points, on the structure relaxed from parallel spins. With the two compared states relaxed and with the full k-points, this state lies 68 meV per Fe below parallel spins. The order that is lowest in the list has no final run to set against this one, so the pattern of the opposed spins is in doubt. The list leaves out further states, from −2.3 up."]}}